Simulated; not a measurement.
{"formula": "Al5O6(BO3)", "space_group": "Cmc2_1", "property": "Bader charges", "method": {"name": "r²SCAN, with Bader's analysis of the density", "program": "our DFT code", "known_error": "In our tests on over 100 crystals, our DFT code's and VASP's mean charges of an element differed by 0.01 e in the median, and by about 0.3 e at most, in perchlorates, where our DFT code's match a calculation with all the electrons."}, "notes": ["A Bader charge is not an oxidation state: in a salt it's usually smaller, and in an alloy it also counts how the atoms share the space.", "Our own script averages the atoms' charges, and gives any maximum of the density on a bond between two like atoms of a non-metal or metalloid to those atoms.", "The remaining notes are on the crystal's structure and ground state.", "The gap in r²SCAN is typically 20 to 30% too narrow, by our tests."], "structure": {"cell": {"a": 5.678, "b": 14.996, "c": 7.698}, "sites": [["Al", "4a", 0, 0.0563, 0.0001], ["Al", "4a", 0, 0.2031, 0.3508], ["Al", "4a", 0, 0.2444, 0], ["Al", "8b", 0.248, 0.116, 0.6844], ["B", "4a", 0, 0.4846, 0.4623], ["O", "4a", 0, 0.0456, 0.6115], ["O", "4a", 0, 0.1478, 0.1472], ["O", "4a", 0, 0.1696, 0.8161], ["O", "4a", 0, 0.3088, 0.2489], ["O", "4a", 0, 0.4536, 0.0911], ["O", "8b", 0.2104, 0.4522, 0.398], ["O", "8b", 0.2428, 0.1903, 0.4842]], "relaxed_in": "r²SCAN", "starting_structure": "a calculated one from the Materials Project"}, "values": {"mean_charges_e": {"Al": 2.59, "B": 2.43, "O": -1.71}, "mean_basin_volumes_Å3": {"Al": 3.4, "B": 1.7, "O": 15.6}}, "ground_state": {"method": "r²SCAN", "program": "our DFT code", "energy_above_hull_meV_per_atom": 0, "magnetic_order": "none"}, "notes_on_the_results": {"notes": ["The basins leave out 3% of the cell, where the density is under 0.001 electrons per bohr³."]}, "run_times": {"this_property": ["Our DFT code, r²SCAN single point with Bader charges (30 atoms, 120 k-points): 8 s on 16 vCPUs (AMD EPYC)."]}}